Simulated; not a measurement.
{"series": "Atoms on a site of S, beside another of the same across the layer, in monolayer MoS₂", "what_changes": "what is put in", "about": "These values are gathered from the members' own records, and the series may have further members that aren't given here. A pair of members is compared in the methods that have both. The methods disagree on it if two put it in opposite orders, each by more than any stated margin, and it's otherwise too close to tell if one is within that margin. Signs are counted likewise. A percentage is null where the mean size is within the margin. Agreement between methods doesn't show that they're right.", "quantities": [{"quantity": "the neutral defect's formation energy, with every element from its own phase, in eV", "methods_and_checks": ["Plane-wave DFT, of single defects or pairs in free-standing monolayers, in cells of 72 to 252 sites at Γ, with no spin–orbit coupling. Each charge's lowest shape and spin was searched for, and charged cells are corrected to a lone defect. HSE06, r²SCAN+rVV10 and rev-vdW-DF2 are relaxed on their own lattices. The screened hybrid, whose exact exchange follows the sheet's screening, is a single point on HSE06's structure. X_Y is X on a site of Y, v a vacancy, ad an adatom and i an interstitial. The levels missed their lab check, by about 15% of the gap against 12 that were measured on substrates, and ordered those no better than chance. HSE06's type of doping was right in 24 of 26 cases. No formation energy was checked against a measurement."], "members": [{"member": "C_S–C_S(across)", "HSE06": 7.5, "r²SCAN+rVV10": 7.24, "rev-vdW-DF2": 7.08}, {"member": "N_S–N_S(across)", "HSE06": 3.87, "r²SCAN+rVV10": 3.44, "rev-vdW-DF2": 3.4}, {"member": "O_S–O_S(across)", "HSE06": -2.19, "r²SCAN+rVV10": -2.84, "rev-vdW-DF2": -2.85}, {"member": "F_S–F_S(across)", "HSE06": -0.82, "r²SCAN+rVV10": -1.44, "rev-vdW-DF2": -0.94}, {"member": "P_S–P_S(across)", "HSE06": 3.62, "r²SCAN+rVV10": 3.66, "rev-vdW-DF2": 3.57}, {"member": "Cl_S–Cl_S(across)", "HSE06": 2.37, "r²SCAN+rVV10": 1.77, "rev-vdW-DF2": 2.07}, {"member": "Se_S–Se_S(across)", "HSE06": 0.62, "r²SCAN+rVV10": 0.74, "rev-vdW-DF2": 0.83}, {"member": "Te_S–Te_S(across)", "HSE06": 2.12, "r²SCAN+rVV10": 2.3, "rev-vdW-DF2": 2.29}], "agreement": {"margin": 0.1, "all methods": {"on_each_member's_sign": {"agree": 8, "disagree": 0}, "on_each_pair's_order": {"agree": 26, "disagree": 2}}, "r²SCAN+rVV10 against HSE06": {"on_each_member's_sign": {"agree": 8, "disagree": 0}, "on_each_pair's_order": {"agree": 26, "disagree": 2}, "mean_difference": -0.278, "mean_absolute_difference_as_percent_of_the_mean_size": 12.5, "mean_absolute_difference_in_changes_between_members_as_percent_of_their_mean_size": 11.5}, "rev-vdW-DF2 against HSE06": {"on_each_member's_sign": {"agree": 8, "disagree": 0}, "on_each_pair's_order": {"agree": 26, "disagree": 2}, "mean_difference": -0.205, "mean_absolute_difference_as_percent_of_the_mean_size": 10.4, "mean_absolute_difference_in_changes_between_members_as_percent_of_their_mean_size": 10.5}}}, {"quantity": "the (+1/0) level, in eV above the middle of each method's own gap", "methods_and_checks": ["Plane-wave DFT, of single defects or pairs in free-standing monolayers, in cells of 72 to 252 sites at Γ, with no spin–orbit coupling. Each charge's lowest shape and spin was searched for, and charged cells are corrected to a lone defect. HSE06, r²SCAN+rVV10 and rev-vdW-DF2 are relaxed on their own lattices. The screened hybrid, whose exact exchange follows the sheet's screening, is a single point on HSE06's structure. X_Y is X on a site of Y, v a vacancy, ad an adatom and i an interstitial. The levels missed their lab check, by about 15% of the gap against 12 that were measured on substrates, and ordered those no better than chance. HSE06's type of doping was right in 24 of 26 cases. No formation energy was checked against a measurement."], "members": [{"member": "C_S–C_S(across)", "note": "HSE06's gap is 2.22 eV.", "HSE06": -1.17, "screened hybrid": -1.14, "r²SCAN+rVV10": -1.12, "rev-vdW-DF2": -1.13}, {"member": "N_S–N_S(across)", "note": "HSE06's gap is 2.22 eV.", "HSE06": -1.36, "screened hybrid": -1.3}, {"member": "O_S–O_S(across)", "note": "No such level was found in or near the gap."}, {"member": "F_S–F_S(across)", "note": "HSE06's gap is 2.22 eV.", "HSE06": -0.01, "screened hybrid": 0.05, "r²SCAN+rVV10": 0.03, "rev-vdW-DF2": 0.09}, {"member": "P_S–P_S(across)", "note": "HSE06's gap is 2.22 eV.", "HSE06": -1.27, "screened hybrid": -1.23, "r²SCAN+rVV10": -1.13, "rev-vdW-DF2": -1.17}, {"member": "Cl_S–Cl_S(across)", "note": "HSE06's gap is 2.22 eV.", "HSE06": 0.12, "screened hybrid": 0.16, "r²SCAN+rVV10": 0.11, "rev-vdW-DF2": 0.17}, {"member": "Se_S–Se_S(across)", "note": "No such level was found in or near the gap."}, {"member": "Te_S–Te_S(across)", "note": "No such level was found in or near the gap."}], "agreement": {"margin": 0.1, "all methods": {"on_each_member's_sign": {"agree": 4, "disagree": 0, "too_close_to_tell": 1}, "on_each_pair's_order": {"agree": 7, "disagree": 0, "too_close_to_tell": 3}}, "screened hybrid against HSE06": {"on_each_member's_sign": {"agree": 4, "disagree": 0, "too_close_to_tell": 1}, "on_each_pair's_order": {"agree": 8, "disagree": 0, "too_close_to_tell": 2}, "mean_difference": 0.046, "mean_absolute_difference_as_percent_of_the_mean_size": 5.9, "mean_absolute_difference_in_changes_between_members_as_percent_of_their_mean_size": 1.9}, "r²SCAN+rVV10 against HSE06": {"on_each_member's_sign": {"agree": 3, "disagree": 0, "too_close_to_tell": 1}, "on_each_pair's_order": {"agree": 4, "disagree": 0, "too_close_to_tell": 2}, "mean_difference": 0.055, "mean_absolute_difference_as_percent_of_the_mean_size": 9.3, "mean_absolute_difference_in_changes_between_members_as_percent_of_their_mean_size": 8.6}, "rev-vdW-DF2 against HSE06": {"on_each_member's_sign": {"agree": 3, "disagree": 0, "too_close_to_tell": 1}, "on_each_pair's_order": {"agree": 4, "disagree": 0, "too_close_to_tell": 2}, "mean_difference": 0.0725, "mean_absolute_difference_as_percent_of_the_mean_size": 11.3, "mean_absolute_difference_in_changes_between_members_as_percent_of_their_mean_size": 4.3}}}, {"quantity": "the (0/-1) level, in eV above the middle of each method's own gap", "methods_and_checks": ["Plane-wave DFT, of single defects or pairs in free-standing monolayers, in cells of 72 to 252 sites at Γ, with no spin–orbit coupling. Each charge's lowest shape and spin was searched for, and charged cells are corrected to a lone defect. HSE06, r²SCAN+rVV10 and rev-vdW-DF2 are relaxed on their own lattices. The screened hybrid, whose exact exchange follows the sheet's screening, is a single point on HSE06's structure. X_Y is X on a site of Y, v a vacancy, ad an adatom and i an interstitial. The levels missed their lab check, by about 15% of the gap against 12 that were measured on substrates, and ordered those no better than chance. HSE06's type of doping was right in 24 of 26 cases. No formation energy was checked against a measurement."], "members": [{"member": "C_S–C_S(across)", "note": "HSE06's gap is 2.22 eV.", "HSE06": -0.05, "screened hybrid": -0.02, "r²SCAN+rVV10": 0.04, "rev-vdW-DF2": 0.06}, {"member": "N_S–N_S(across)", "note": "HSE06's gap is 2.22 eV.", "HSE06": 0.77, "screened hybrid": 0.59, "r²SCAN+rVV10": 0.59, "rev-vdW-DF2": 0.56}, {"member": "O_S–O_S(across)", "note": "No such level was found in or near the gap."}, {"member": "F_S–F_S(across)", "note": "HSE06's gap is 2.22 eV.", "HSE06": 1.03, "screened hybrid": 1.07, "r²SCAN+rVV10": 0.98, "rev-vdW-DF2": 0.97}, {"member": "P_S–P_S(across)", "note": "HSE06's gap is 2.22 eV.", "HSE06": 0.1, "screened hybrid": 0.06, "r²SCAN+rVV10": 0.13, "rev-vdW-DF2": 0.09}, {"member": "Cl_S–Cl_S(across)", "note": "HSE06's gap is 2.22 eV. At the charge -1, r²SCAN+rVV10 has another shape or spin than HSE06, and rev-vdW-DF2 starts from that.", "HSE06": 1.34, "screened hybrid": 1.26, "r²SCAN+rVV10": 1.17, "rev-vdW-DF2": 0.9}, {"member": "Se_S–Se_S(across)", "note": "No such level was found in or near the gap."}, {"member": "Te_S–Te_S(across)", "note": "No such level was found in or near the gap."}], "agreement": {"margin": 0.1, "all methods": {"on_each_member's_sign": {"agree": 3, "disagree": 0, "too_close_to_tell": 2}, "on_each_pair's_order": {"agree": 8, "disagree": 0, "too_close_to_tell": 2}}, "screened hybrid against HSE06": {"on_each_member's_sign": {"agree": 3, "disagree": 0, "too_close_to_tell": 2}, "on_each_pair's_order": {"agree": 9, "disagree": 0, "too_close_to_tell": 1}, "mean_difference": -0.046, "mean_absolute_difference_as_percent_of_the_mean_size": 11.2, "mean_absolute_difference_in_changes_between_members_as_percent_of_their_mean_size": 14.8}, "r²SCAN+rVV10 against HSE06": {"on_each_member's_sign": {"agree": 3, "disagree": 0, "too_close_to_tell": 2}, "on_each_pair's_order": {"agree": 9, "disagree": 0, "too_close_to_tell": 1}, "mean_difference": -0.056, "mean_absolute_difference_as_percent_of_the_mean_size": 15.8, "mean_absolute_difference_in_changes_between_members_as_percent_of_their_mean_size": 19.9}, "rev-vdW-DF2 against HSE06": {"on_each_member's_sign": {"agree": 3, "disagree": 0, "too_close_to_tell": 2}, "on_each_pair's_order": {"agree": 8, "disagree": 0, "too_close_to_tell": 2}, "mean_difference": -0.122, "mean_absolute_difference_as_percent_of_the_mean_size": 25.2, "mean_absolute_difference_in_changes_between_members_as_percent_of_their_mean_size": 35.0}}}]}